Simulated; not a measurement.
{"formula": "Tl2RuCl4F2", "space_group": "C2/m", "property": "a calculation that gave no result", "of": {"calculation": "magnetocrystalline anisotropy", "settings": {"functional": "r2SCAN", "self-consistent": false}}, "method": {"name": "magnetocrystalline anisotropy, for the crystal as relaxed in r²SCAN+rVV10", "program": "dft"}, "notes": ["The remaining notes are on the crystal's structure and ground state.", "Without a U, the gap in r²SCAN+rVV10 of a compound with moments on an open d shell can be several times too narrow.", "The magnetic orders were compared without spin–orbit coupling, which is strong on Ru, and can change which is lowest.", "r²SCAN+rVV10 can choose the wrong magnetic order, or give one to a crystal that really has none."], "structure": {"cell": {"a": 10.897, "b": 6.844, "c": 5.465, "beta": 99.79}, "sites": [["Tl", "4i", 0.3346, 0, 0.6915], ["Ru", "2a", 0, 0, 0], ["Cl", "8j", 0.0987, 0.2445, 0.8037], ["F", "4i", 0.1366, 0, 0.2646]], "relaxed_in": "r²SCAN+rVV10", "starting_structure": "a calculated one from the Alexandria database"}, "ground_state": {"method": "r²SCAN+rVV10", "program": "dft", "energy_above_hull_meV_per_atom": 7, "magnetic_order": "antiferromagnetic"}, "notes_on_the_results": {"notes": ["The anisotropy is not settled, since second variation couldn't be solved, and self-consistent runs alone aren't made for an order of so low a symmetry. The finest k-mesh has 45 points, with a smearing of 0.05 eV."]}, "run_times": {"this_calculation": ["r²SCAN single point with force-theorem magnetic anisotropy, stopped by an error (18 atoms, 45 k-points, spin-polarised): 62 s on 16 vCPUs (Intel Xeon).", "r²SCAN single point (18 atoms, 45 k-points, spin-polarised): 22 s on 16 vCPUs (Intel Xeon).", "pymatgen, Ewald sums of magnetic dipoles: 1 s on 4 vCPUs (Intel Xeon).", "Together these used 22 vCPU-minutes."]}}